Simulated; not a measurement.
{"formula": "CuSiAsS", "space_group": "R3m", "property": "refractive index and optical absorption", "method": {"name": "r²SCAN by independent particles, moved to HSE06's gap, without excitons, local fields, phonons or spin–orbit coupling", "program": "dft", "known_error": "In our tests on 54 crystals with direct gaps over 1.2 eV, it missed the refractive index measured below the gap by 3% on average, while Abbe numbers were about a quarter too high, and absorption near the edge was often only half the measured."}, "notes": ["The onsets share the error of HSE06's gap. In our tests on 80 compounds of Cu or Ag, HSE06 missed the measured gap by 0.35 eV on average, and was usually too narrow.", "The remaining notes are on the crystal's structure and ground state.", "r²SCAN puts Cu's and Ag's filled d levels too high, so such a compound's gap is typically 0.6 to 1.1 eV too narrow, and can close."], "caution": "Some of these results are doubtful; see the notes after them.", "values": {"refractive_index_at_long_wavelengths": 3.05, "electronic_permittivity": 9.29, "refractive_index_at_589_nm": 3.68, "refractive_index_at_589_nm_by_polarisation": {"across c": 3.62, "along c": 3.78}, "birefringence_at_long_wavelengths": 0.107, "birefringence_at_589_nm": 0.161, "abbe_number": null, "onset_of_direct_absorption_at_1_per_μm_eV": 1.49, "onset_above_band_gap_eV": 0.49, "onset_of_direct_absorption_at_10_per_μm_eV": 2.2, "direct_absorption_at_589_nm_per_μm": 3.7, "efficiency_of_an_ideal_solar_cell_0.5_μm_thick_by_direct_absorption_percent": 18.3}, "structure": {"cell": {"a": 3.774, "c": 18.502}, "sites": [["Cu", "3a", 0, 0, 0], ["Si", "3a", 0, 0, 0.4824], ["As", "3a", 0, 0, 0.8708], ["S", "3a", 0, 0, 0.3686]], "relaxed_in": "r²SCAN", "starting_structure": "a guess, made by putting other elements into another crystal's structure, and relaxing or resizing it with learned potentials"}, "ground_state": {"method": "r²SCAN", "program": "dft", "energy_above_hull_meV_per_atom": 0, "magnetic_order": "none"}, "notes_on_the_results": {"notes": ["Every transition is moved up by 0.64 eV, which makes the least direct gap 1.26 eV, as in HSE06. The band gap in HSE06 is 1.00 eV, and without phonons nothing is absorbed between the two.", "The transition across r²SCAN's least direct gap, at Γ, is allowed: its Kane energy 2|p|²/m is 1.2 eV, as a mean over polarisations (1.7 across c and 0.00 along c). That is summed over the 2 transitions within about 0.03 eV of the lowest.", "Some polarisation reaches 1 per μm at 1.32 eV, and at 2.00 eV all of them do, a spread of 0.67 eV. By axis, it is first reached at 1.32 eV across c and 2.00 eV along c.", "Up to 8 eV, the mean ε₂, smoothed, has a peak of 17 at 5.0 eV.", "Light of 589 nm lies above the direct gap, so the index there is the real part of a complex one, which we haven't tested and which can change fast with the wavelength. The mean index rises by 0.0395 from 656 to 486 nm, for an Abbe number of 68.1, which doesn't count, since the crystal absorbs at or near those wavelengths.", "Sunlight (AM1.5G) offers 48.3 mA/cm² above the band gap of 1.00 eV, of which a film 500 nm thick on a mirror, with no reflection at its front, absorbs 28.6. With only the radiative loss of a perfect absorber with that gap, a film's efficiency would be 18.3%. That is as uncertain as the absorption near the edge.", "The shift exceeds the gap that it corrects, so the strength of the absorption near the edge is uncertain."]}, "run_times": {"this_property": ["HSE06 single point with band energies (4 atoms, 196 k-points, bands at 1 k-point): 40 s on 16 vCPUs (Intel Xeon).", "HSE06 single point (4 atoms, 196 k-points): 21 s on 16 vCPUs (AMD EPYC).", "r²SCAN single point with independent-particle optics, 2 runs (4 atoms, 500 k-points): 17 s (1 k-point for the optics, 7 empty bands) and 3.4 min (16 empty bands) on 4 vCPUs (AMD EPYC).", "Together these used 31 vCPU-minutes."]}}